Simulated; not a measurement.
{"material": "amorphous Si₈₄B₁₆ oxynitride with 59% N", "nominal_atomic_percent": {"B": 6.44, "N": 35.23, "O": 24.49, "Si": 33.84}, "how_its_cells_were_made": "The learned potential PET-MAD-S 1.6 cooled 6 melts of about 98 atoms (starting temperature 4000 to 4300 K) at 110 to 120 K/ps, with its pressure corrected to DFT's, to 45% of their starting temperature, and then to 300 K in a few ps. VASP, in r²SCAN+rVV10 without spin, then relaxed each glass's atoms and volume at 0 K. Springs kept the hot anions from pairing. So fast a quench leaves more disorder than a real glass has, and the composition may really crystallise or unmix.", "cell": "Number 3 of 6. One cell's values scatter about the glass's.", "atoms_in_the_cell": {"B": 6, "N": 36, "O": 25, "Si": 35}, "structure": {"method": "A learned potential's quench, last relaxed in r²SCAN+rVV10 by our DFT code.", "cubic_cell_side_angstrom": 10.59, "positions_angstrom": {"B": [[4.35, 0.39, 4.38], [1.14, 3.79, 1.77], [4.42, 0.79, 2.04], [5.1, 5.3, 7.56], [6.21, 7.48, 2.75], [3.31, 7.39, 9.91]], "N": [[8.58, 8.92, 1.62], [6.71, 6.78, 1.55], [7.79, 7.01, 8.62], [7.01, 8.28, 3.62], [3.64, 1.01, 5.38], [8.8, 1.55, 8.84], [2.73, 6.34, 4.83], [1.21, 2.28, 8.11], [2.15, 8.45, 3.74], [1.93, 9.89, 7.72], [0.99, 2.84, 0.59], [0.11, 5.97, 4.49], [2.6, 6.52, 8.98], [9.88, 10.02, 7.16], [3.49, 8.8, 9.67], [10.16, 3.47, 5.84], [0.35, 4.89, 9.48], [5.37, 1.91, 2.03], [3.98, 6.45, 0.24], [4.79, 7.15, 2.85], [0.59, 1.21, 5.18], [6.33, 5.23, 6.83], [2.42, 3.46, 5.79], [6.05, 2.16, 9.52], [0.12, 7.64, 8.49], [5.01, 3.53, 4.52], [9.47, 6.8, 0.15], [3.76, 0.78, 8.48], [9.66, 9.52, 4.3], [1.12, 5.45, 6.92], [9.26, 4.74, 1.77], [9.31, 2.37, 3.34], [4.4, 0.36, 0.65], [1.0, 5.28, 1.67], [1.09, 0.63, 2.47], [3.74, 0.09, 3.07]], "O": [[7.55, 3.37, 5.46], [5.72, 0.06, 4.42], [9.21, 9.4, 9.73], [7.92, 4.17, 8.76], [8.95, 5.67, 6.67], [4.99, 2.93, 6.92], [8.58, 1.09, 5.65], [9.8, 0.68, 0.71], [6.03, 0.76, 7.1], [7.02, 9.08, 6.05], [3.92, 5.39, 6.91], [7.11, 3.75, 2.9], [7.35, 9.81, 8.49], [8.0, 2.83, 0.57], [0.88, 8.11, 6.04], [5.08, 5.12, 8.91], [2.31, 9.27, 1.34], [4.91, 9.01, 7.51], [1.77, 0.47, 10.21], [1.21, 3.22, 3.03], [4.88, 4.56, 1.86], [4.64, 8.4, 5.03], [7.15, 0.28, 0.56], [9.21, 7.01, 2.8], [2.89, 3.84, 9.61]], "Si": [[2.05, 0.86, 8.47], [8.33, 7.23, 1.32], [7.79, 2.7, 9.48], [0.74, 1.13, 0.87], [0.42, 1.82, 3.53], [1.02, 6.19, 8.46], [2.22, 9.92, 2.84], [8.8, 10.58, 8.39], [3.67, 7.54, 4.06], [10.29, 5.16, 5.99], [8.62, 10.19, 0.55], [8.43, 3.31, 2.09], [2.59, 5.16, 6.05], [5.19, 1.69, 8.1], [8.68, 8.7, 3.32], [6.08, 9.11, 4.74], [10.3, 5.35, 0.43], [0.98, 2.58, 6.27], [6.1, 3.86, 5.84], [9.82, 0.03, 5.52], [3.62, 5.28, 9.61], [5.86, 1.29, 0.43], [1.29, 7.31, 4.72], [8.88, 2.56, 5.05], [3.59, 9.62, 8.16], [0.55, 8.89, 7.4], [7.77, 5.56, 7.82], [3.15, 9.97, 0.19], [10.28, 5.65, 2.87], [5.53, 3.41, 2.85], [5.06, 6.14, 1.5], [3.86, 2.59, 5.47], [6.32, 9.78, 7.3], [1.28, 3.43, 9.52], [9.16, 7.63, 9.25]]}}, "density": {"method": "The volume that VASP's r²SCAN+rVV10 gave after the learned potential's quench.", "known_error": "It was 4% from the measured density (root mean square) in 45 oxide glasses and dense films.", "g_per_cm3": 2.73}, "thermal_conductivity": {"method": "Calculated by the harmonic theory of Allen and Feldman, in r²SCAN+rVV10 without spin, by our plane-wave PAW DFT code. That relaxed the cell's atoms again at its volume, to 0.003 eV/Å, and found its force constants by perturbation theory, at 500 eV and Γ. They were interpolated to 4×4×4 wavevectors, with the long-ranged forces of the Born charges. A mode's diffusivity sums its couplings to the others by the heat flux, and we gave that sum's delta function a Gaussian's standard deviation of 1.8 meV, which is four spacings of the lower half of the modes. The modes have Bose–Einstein statistics, and the structure is frozen at every temperature. Anharmonicity, the long free paths of sound waves, any electrons' heat and a film's interfaces are left out.", "known_error": "It usually reads low, and it failed its check on films. For about 55 bulk oxide glasses at room temperature, it gave a median 0.8 of the measured value, and 0.65 to 1.1 for eight in ten. About a quarter of those were measured as diffusivities, which we multiplied by our own heat capacities. For 19 oxide and nitride films the median was 0.8 too, but that range was 0.5 to 1.6, and it predicted the changes between one laboratory's films no better than assuming none. In–Zn and In–Ga–Zn oxides read 0.45 to 0.75, and no oxide of Hf or Zr could be checked. Other temperatures are nearly unchecked, and the cold values can be much lower still, as Si₃N₄'s was at 100 K.", "cautions": ["Some of these results are doubtful; see the notes after them."], "at_300_k_w_per_m_k": 1.2, "along_x_y_and_z_at_300_k_w_per_m_k": [1.15, 1.17, 1.27], "by_temperature_w_per_m_k": {"100 K": 0.467, "150 K": 0.732, "200 K": 0.933, "250 K": 1.08, "300 K": 1.2, "400 K": 1.35, "500 K": 1.45, "600 K": 1.51}, "notes_on_the_results": {"cautions": ["In this cell, halving or doubling the Gaussian changes the value at 100 K by 14%."]}}, "dielectric_response": {"method": "Perturbation theory in r²SCAN+rVV10 by our DFT code, on a shifted 2×2×2 mesh, with the ions' part from the harmonic modes at Γ. One soft mode can dominate that part in a cell.", "known_error": "These weren't themselves checked against measurements. In 356 oxide cells both constants were a median 2% above those of a method in VASP, whose static constant erred by about 25% against measured oxides. That one was 1.6 to 1.8 times too high for five of nine films with much La or Zr, and only 0.4 to 0.6 of the four highest measured constants, those of Nb₂O₅, SrTa₂O₆, LaLuO₃ and a bismuth borate.", "electronic_dielectric_constant": 3.29, "static_dielectric_constant": 6.53, "mean_born_charges_e": {"B": 1.99, "N": -2.22, "O": -1.91, "Si": 3.31}}, "run_times": ["r²SCAN+rVV10 relaxation, perturbation theory with a field and Allen–Feldman sums in our DFT code (102 atoms): 375 s on 16 vCPUs (AMD EPYC)."]}